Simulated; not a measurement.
{"property": "hyperfine couplings of a paramagnetic defect, as ESR and ENDOR would see them", "host": "wurtzite AlN", "formula": "AlN", "defect": "Ge on a site of Al next to Mg on a site of Al", "symbol": "Ge_Al–Mg_Al", "charge": -1, "spin_S": "1/2", "method": "Every coupling is calculated by DFT, and not measured, in the plane-wave PAW program VASP 6.6.1 (a patched build), with the tensors as in Szász, Hornos, Marsman and Gali (Phys. Rev. B 88, 075202). Each is under its method's name: the screened hybrid HSE06; DD-PBE0, an unscreened hybrid with a share of 1/ε∞ = 0.236 of exact exchange (with ε∞ from r²SCAN in our DFT code); the meta-GGA r²SCAN; or the GGA PBEsol. With less exact exchange a trapped carrier tends to spread further. The cell has 160 sites, on r²SCAN's lattice from our DFT code, with the Γ point alone, a cutoff of 405 eV and the PAW files Al_GW, Ge_d_GW, Mg_pv and N. The starting structure and the spin came from an earlier search over sites, shapes and spins, in r²SCAN and HSE06 in our DFT code. HSE06 relaxed it at that spin, aiming at forces under 0.05 eV/Å. Each method was then made self-consistent at that one structure and spin, from HSE06's orbitals. To show the one k-point's error, which is probably smaller in the hybrids, PBEsol was also run on a 2×2×2 Monkhorst–Pack mesh. The contact term includes VASP's perturbative term for the core's polarisation at N, which VASP finds with a GGA's potential in every method. It leaves out the frozen core's polarisation at Al, Ge and Mg. The calculation is scalar-relativistic, with no spin–orbit coupling, and so has no g shift and no orbital term. It has no vibrations either. Nuclear spins, moments and abundances are from EasySpin's table, after Stone (IAEA INDC(NDS)-0658 and 0650).", "lab_check": "For nuclei other than transition-metal guests' own, the method passed its check against 73 measured couplings of 45 centres: HSE06's median error in a coupling's size was 7%, with 65 within 30%. DD-PBE0's was 7%, r²SCAN's 10% and PBEsol's 19%. HSE06's median error in 16 measured quadrupole couplings' sizes was 8%, and 58 of 71 centres had the point group of their source's model. Signs weren't checked, and many of the measured values were read from abstracts or from others' tables. Another 8 measured centres have no finished calculation.", "known_error": "In tests in HSE06 on a few centres, the largest coupling of the atom with the most spin changed by up to 7% in a cell twice as large (5 centres, in SiC, AlN, Si₃N₄ and HfO₂), by up to 3% with a higher cutoff and finer grids (9 centres), and by under 1% when relaxed further (10). In the first two of those tests, weaker couplings changed by up to 11% and 6%. All of those were at the Γ point. For five more centres in smaller cells of InGaZnO₄, In₂O₃ and ZnO, three of them at a mean-value point, the higher cutoff and finer grids changed none by over 4%. In narrower gaps the spin reaches further, and the errors are larger: for Se⁺ in Si, in PBEsol, 512 sites on a mesh changed the nearest Si's coupling by about 20%, and a weaker one by over a factor of two. Each PAW file was tested on a few small radicals or free ions, against all-electron X2C in PySCF in the same functional, with the coupling's operator by our own code. Each isotope below has VASP's error in a for the worst test with s-like spin, and for the worst with pure p or d spin, whose a comes from polarisation alone, where there was such a test. Those errors are percentages of the all-electron HSE06 value, and a positive one lies on the side away from zero. With p or d spin, much of r²SCAN's and PBEsol's difference from HSE06 in a is this error in the core's treatment, so b and the atoms' spins compare the functionals more fairly. The field gradients weren't tested in that way. Quadrupole couplings of B, Zn, Ga, Ge and In may be somewhat off. Searching 61 defects again, with three times the random moves, found a lower state at 7 of their 183 stable charges (4%).", "definitions": "Couplings are for H = S·A·I, with the state's whole spin S, and include the sign of the isotope's magnetic moment. The isotropic part a is the contact term. The axial part b is half of the dipolar principal value of largest size, so an axial tensor has a + 2b along its axis and a − b across it. At g = 2, 28.0 MHz splits a line by 1 mT. Vzz is the electric field gradient's principal value of largest size, and η is |Vxx − Vyy|/|Vzz|. In the methods other than HSE06, b and Vzz are from the principal values whose axes lie nearest to HSE06's. An atom's spin is the net spin, in electrons, of all the space that is nearer to it than to any other atom, so a vacancy's is shared among its neighbours. The parts by angular momentum are those within its PAW sphere, which misses much of a diffuse orbital and can take in some of a neighbour's. Places are in Å from the defect's middle. They and the axes are in the Cartesian frame of the primitive cell below. A small v is a vacancy.", "notes": ["In the search this charge was never the lowest, at any Fermi level in the gap, so it would be seen only out of equilibrium, as after light or irradiation.", "The quadrupole coupling of Al may be somewhat too small, through its PAW file."], "structure_in_HSE06": {"in_words": "One Ge lies on a 4-fold site of Al, with 4 N at 1.90 to 2.00 Å. One Mg lies on a 4-fold site of Al, with 4 N at 2.02 to 2.06 Å. Those two atoms are 3.24 Å apart.", "atoms_as_element_x_y_z_spin": ["Ge 1.62 0.03 0.03 0.28", "Mg -1.62 -0.03 -0.03 0.00", "N 0.12 -0.95 -0.62 0.00", "N 3.11 -1.06 -0.71 0.15", "N 1.39 1.87 -0.70 0.15", "N 1.42 -0.07 2.02 0.13", "N -1.67 1.90 -0.65 0.00", "N -3.29 -0.99 -0.65 0.00", "N -1.66 -0.05 2.02 0.00"]}, "spin_on_all_atoms_by_element": {"HSE06": {"Al": 0.18, "Ge": 0.28, "Mg": 0.0, "N": 0.54}, "DD-PBE0": {"Al": 0.18, "Ge": 0.28, "Mg": 0.0, "N": 0.54}, "r²SCAN": {"Al": 0.17, "Ge": 0.28, "Mg": 0.0, "N": 0.55}, "PBEsol": {"Al": 0.22, "Ge": 0.24, "Mg": 0.0, "N": 0.54}, "PBEsol on the mesh": {"Al": 0.19, "Ge": 0.26, "Mg": 0.0, "N": 0.55}}, "isotopes": {"⁷³Ge": {"I": "9/2", "γ/2π_MHz/T": -1.49, "Q_barn": -0.19, "natural_abundance_percent": 7.73, "tests_on_radicals": {"with s-like spin": {"all_electron_a_in_HSE06_MHz": -209, "VASP's_error_percent": {"HSE06": -3, "r²SCAN": -4, "PBEsol": 0}}, "with pure p spin": {"all_electron_a_in_HSE06_MHz": -60.2, "VASP's_error_percent": {"HSE06": -12, "r²SCAN": -18, "PBEsol": 1}}, "VASP's_error_in_b_in_HSE06_percent": -1}}, "²⁵Mg": {"I": "5/2", "γ/2π_MHz/T": -2.608, "Q_barn": 0.199, "natural_abundance_percent": 10.0, "tests_on_radicals": {"with s-like spin": {"all_electron_a_in_HSE06_MHz": -177, "VASP's_error_percent": {"HSE06": 0, "r²SCAN": -6, "PBEsol": 0}}, "VASP's_error_in_b_in_HSE06_percent": 1}}, "¹⁴N": {"I": "1", "γ/2π_MHz/T": 3.078, "Q_barn": 0.02044, "natural_abundance_percent": 99.632, "tests_on_radicals": {"with s-like spin": {"all_electron_a_in_HSE06_MHz": 127, "VASP's_error_percent": {"HSE06": 2, "r²SCAN": 13, "PBEsol": 5}}, "with pure p spin": {"all_electron_a_in_HSE06_MHz": 26.2, "VASP's_error_percent": {"HSE06": 6, "r²SCAN": 67, "PBEsol": 22}}, "VASP's_error_in_b_in_HSE06_percent": 3}}, "²⁷Al": {"I": "5/2", "γ/2π_MHz/T": 11.103, "Q_barn": 0.1466, "natural_abundance_percent": 100.0, "tests_on_radicals": {"with s-like spin": {"all_electron_a_in_HSE06_MHz": 640, "VASP's_error_percent": {"HSE06": -1, "r²SCAN": -5, "PBEsol": 0}}, "with pure p spin": {"all_electron_a_in_HSE06_MHz": -118, "VASP's_error_percent": {"HSE06": 4, "r²SCAN": 11, "PBEsol": -4}}, "VASP's_error_in_b_in_HSE06_percent": 0}}}, "about_the_shells": "No symmetry was imposed on the runs. The approximate point group has those of the crystal's operations that keep the nearby atoms within 0.07 Å (0.2 Å in a flexible network, if its bonds match), and the main spins and their couplings within 15%, in HSE06 or on a mesh if one was run. Spins and tensors are averaged over it, since the supercell and its k-point often have less symmetry than the defect. Where they split like nuclei by more than that, the group found is too low. A shell is the nuclei of one element that lie about as far from the defect's middle and whose principal values match within about 5% of the largest, by symmetry or by chance. Its values are their mean, and its place, neighbours and axis are those of one of them. Only the defect's own atoms, those with the most spin and the most strongly coupled are given, and none that lies nearly as close to the defect's image in the next cell. The values are for one frozen structure, whose spin can be gathered on fewer atoms than ESR finds. A real centre that hops or tunnels between like distortions shows their average, and one on another of the host's sites may differ.", "approximate_point_group": "C1", "shells": [{"nucleus": "⁷³Ge", "count": 1, "role": "the defect's own and the one with the most spin in HSE06", "place_Å": "1.62 0.03 0.03", "neighbours": "4 N at 1.90 to 2.00 Å", "spin_on_each_atom": {"HSE06": 0.279, "DD-PBE0": 0.277, "r²SCAN": 0.275, "PBEsol": 0.236, "PBEsol on the mesh": 0.263}, "spin_in_its_sphere_in_HSE06": {"s": 0.136, "p": 0.047, "d": 0.012}, "isotropic_a_MHz": {"HSE06": -516, "DD-PBE0": -516, "r²SCAN": -512, "PBEsol": -473, "PBEsol on the mesh": -526}, "axial_b_MHz": {"HSE06": -9.36, "DD-PBE0": -9.25, "r²SCAN": -9.16, "PBEsol": -6.14, "PBEsol on the mesh": -6.98}, "principal_values_in_HSE06_MHz": [-534, -507, -506], "axis_of_b_in_HSE06": "0.80 0.49 0.34", "quadrupole_coupling_eQVzz/h_MHz": {"HSE06": 42.9, "DD-PBE0": 42.5, "r²SCAN": 40.4, "PBEsol": 31.9, "PBEsol on the mesh": 34.4}, "η_in_HSE06": 0.28}, {"nucleus": "²⁵Mg", "count": 1, "role": "the defect's own", "place_Å": "-1.62 -0.03 -0.03", "from_the_nearest_atom_with_the_most_spin_Å": 3.24, "neighbours": "4 N at 2.02 to 2.06 Å", "spin_on_each_atom": {"HSE06": 0.001, "DD-PBE0": 0.001, "r²SCAN": 0.001, "PBEsol": 0.001, "PBEsol on the mesh": 0.001}, "isotropic_a_MHz": {"HSE06": 0.0, "DD-PBE0": 0.0, "r²SCAN": -0.01, "PBEsol": -0.19, "PBEsol on the mesh": 0.04}, "axial_b_MHz": {"HSE06": -0.06, "DD-PBE0": -0.06, "r²SCAN": -0.06, "PBEsol": -0.05, "PBEsol on the mesh": -0.05}, "principal_values_in_HSE06_MHz": [-0.12, 0.07, 0.04], "axis_of_b_in_HSE06": "0.96 0.27 0.13", "quadrupole_coupling_eQVzz/h_MHz": {"HSE06": 2.76, "DD-PBE0": 2.74, "r²SCAN": 2.87, "PBEsol": 2.69, "PBEsol on the mesh": 2.52}, "η_in_HSE06": 0.51}, {"nucleus": "¹⁴N", "count": 1, "place_Å": "1.39 1.87 -0.70", "from_the_nearest_atom_with_the_most_spin_Å": 1.99, "neighbours": "3 Al at 1.87 to 1.89 Å and 1 Ge at 1.99 Å", "spin_on_each_atom": {"HSE06": 0.146, "DD-PBE0": 0.147, "r²SCAN": 0.148, "PBEsol": 0.131, "PBEsol on the mesh": 0.142}, "spin_in_its_sphere_in_HSE06": {"s": 0.025, "p": 0.084}, "isotropic_a_MHz": {"HSE06": 77.4, "DD-PBE0": 77.5, "r²SCAN": 80.2, "PBEsol": 72.1, "PBEsol on the mesh": 69.5}, "core's_part_of_a_in_HSE06_MHz": -5.12, "axial_b_MHz": {"HSE06": 6.36, "DD-PBE0": 6.38, "r²SCAN": 6.49, "PBEsol": 5.4, "PBEsol on the mesh": 6.07}, "principal_values_in_HSE06_MHz": [90.1, 71.2, 71.0], "axis_of_b_in_HSE06": "-0.37 0.80 -0.48", "quadrupole_coupling_eQVzz/h_MHz": {"HSE06": 1.43, "DD-PBE0": 1.43, "r²SCAN": 1.46, "PBEsol": 1.53, "PBEsol on the mesh": 1.37}, "η_in_HSE06": 0.24}, {"nucleus": "¹⁴N", "count": 1, "place_Å": "3.11 -1.06 -0.71", "from_the_nearest_atom_with_the_most_spin_Å": 1.99, "neighbours": "3 Al at 1.86 to 1.88 Å and 1 Ge at 1.99 Å", "spin_on_each_atom": {"HSE06": 0.148, "DD-PBE0": 0.148, "r²SCAN": 0.15, "PBEsol": 0.132, "PBEsol on the mesh": 0.142}, "spin_in_its_sphere_in_HSE06": {"s": 0.024, "p": 0.086}, "isotropic_a_MHz": {"HSE06": 74.5, "DD-PBE0": 74.4, "r²SCAN": 77.2, "PBEsol": 68.3, "PBEsol on the mesh": 66.7}, "core's_part_of_a_in_HSE06_MHz": -5.38, "axial_b_MHz": {"HSE06": 6.55, "DD-PBE0": 6.57, "r²SCAN": 6.68, "PBEsol": 5.55, "PBEsol on the mesh": 6.13}, "principal_values_in_HSE06_MHz": [87.6, 68.0, 67.8], "axis_of_b_in_HSE06": "-0.51 0.70 0.49", "quadrupole_coupling_eQVzz/h_MHz": {"HSE06": 1.25, "DD-PBE0": 1.25, "r²SCAN": 1.29, "PBEsol": 1.39, "PBEsol on the mesh": 1.24}, "η_in_HSE06": 0.38}, {"nucleus": "¹⁴N", "count": 1, "place_Å": "1.42 -0.07 2.02", "from_the_nearest_atom_with_the_most_spin_Å": 2.0, "neighbours": "3 Al at 1.87 to 1.89 Å and 1 Ge at 2.00 Å", "spin_on_each_atom": {"HSE06": 0.127, "DD-PBE0": 0.127, "r²SCAN": 0.129, "PBEsol": 0.115, "PBEsol on the mesh": 0.125}, "spin_in_its_sphere_in_HSE06": {"s": 0.023, "p": 0.07}, "isotropic_a_MHz": {"HSE06": 70.6, "DD-PBE0": 70.7, "r²SCAN": 73.0, "PBEsol": 67.6, "PBEsol on the mesh": 66.3}, "core's_part_of_a_in_HSE06_MHz": -4.1, "axial_b_MHz": {"HSE06": 5.3, "DD-PBE0": 5.32, "r²SCAN": 5.41, "PBEsol": 4.54, "PBEsol on the mesh": 5.11}, "principal_values_in_HSE06_MHz": [81.2, 65.5, 65.2], "axis_of_b_in_HSE06": "-0.31 -0.17 0.94", "quadrupole_coupling_eQVzz/h_MHz": {"HSE06": 1.43, "DD-PBE0": 1.43, "r²SCAN": 1.46, "PBEsol": 1.54, "PBEsol on the mesh": 1.36}, "η_in_HSE06": 0.33}, {"nucleus": "²⁷Al", "count": 1, "place_Å": "-0.14 -0.96 2.53", "from_the_nearest_atom_with_the_most_spin_Å": 3.22, "neighbours": "4 N at 1.84 to 1.90 Å", "spin_on_each_atom": {"HSE06": 0.015, "DD-PBE0": 0.015, "r²SCAN": 0.014, "PBEsol": 0.015, "PBEsol on the mesh": 0.015}, "spin_in_its_sphere_in_HSE06": {"s": 0.002, "p": 0.004, "d": 0.002}, "isotropic_a_MHz": {"HSE06": 22.2, "DD-PBE0": 22.3, "r²SCAN": 22.5, "PBEsol": 23.2, "PBEsol on the mesh": 18.2}, "axial_b_MHz": {"HSE06": 2.13, "DD-PBE0": 2.13, "r²SCAN": 2.11, "PBEsol": 1.81, "PBEsol on the mesh": 2.13}, "principal_values_in_HSE06_MHz": [26.4, 20.1, 20.0], "axis_of_b_in_HSE06": "0.85 0.50 0.18", "quadrupole_coupling_eQVzz/h_MHz": {"HSE06": -4.56, "DD-PBE0": -4.56, "r²SCAN": -4.41, "PBEsol": -4.41, "PBEsol on the mesh": -4.32}, "η_in_HSE06": 0.51}, {"nucleus": "²⁷Al", "count": 1, "caution": "Some of these results are doubtful; see the notes after them.", "place_Å": "-0.15 2.70 -0.03", "from_the_nearest_atom_with_the_most_spin_Å": 3.21, "neighbours": "4 N at 1.83 to 1.91 Å", "spin_on_each_atom": {"HSE06": 0.01, "DD-PBE0": 0.01, "r²SCAN": 0.01, "PBEsol": 0.01, "PBEsol on the mesh": 0.01}, "spin_in_its_sphere_in_HSE06": {"s": 0.001, "p": 0.002, "d": 0.002}, "isotropic_a_MHz": {"HSE06": 12.7, "DD-PBE0": 12.8, "r²SCAN": 13.3, "PBEsol": 16.7, "PBEsol on the mesh": 9.73}, "axial_b_MHz": {"HSE06": 1.4, "DD-PBE0": 1.4, "r²SCAN": 1.4, "PBEsol": 1.2, "PBEsol on the mesh": 1.36}, "principal_values_in_HSE06_MHz": [15.5, 11.5, 11.0], "axis_of_b_in_HSE06": "-0.65 0.03 0.76", "quadrupole_coupling_eQVzz/h_MHz": {"HSE06": -4.75, "DD-PBE0": -4.75, "r²SCAN": -4.61, "PBEsol": -4.66, "PBEsol on the mesh": -4.53}, "η_in_HSE06": 0.37, "notes_on_the_results": {"caution": ["Between the one k-point and the mesh, PBEsol differs by over a third in this shell's largest hyperfine coupling, so every method is rough there."]}}, {"nucleus": "²⁷Al", "count": 1, "caution": "Some of these results are doubtful; see the notes after them.", "place_Å": "3.03 -2.79 -0.04", "from_the_nearest_atom_with_the_most_spin_Å": 3.15, "neighbours": "4 N at 1.86 to 1.91 Å", "spin_on_each_atom": {"HSE06": 0.009, "DD-PBE0": 0.009, "r²SCAN": 0.009, "PBEsol": 0.009, "PBEsol on the mesh": 0.01}, "spin_in_its_sphere_in_HSE06": {"s": 0.001, "p": 0.002, "d": 0.002}, "isotropic_a_MHz": {"HSE06": 10.9, "DD-PBE0": 11.1, "r²SCAN": 11.7, "PBEsol": 15.7, "PBEsol on the mesh": 8.93}, "axial_b_MHz": {"HSE06": 1.26, "DD-PBE0": 1.26, "r²SCAN": 1.26, "PBEsol": 1.05, "PBEsol on the mesh": 1.26}, "principal_values_in_HSE06_MHz": [13.5, 9.94, 9.42], "axis_of_b_in_HSE06": "-0.31 -0.53 0.79", "quadrupole_coupling_eQVzz/h_MHz": {"HSE06": 2.39, "DD-PBE0": 2.39, "r²SCAN": 2.34, "PBEsol": 2.28, "PBEsol on the mesh": 2.25}, "η_in_HSE06": 0.65, "notes_on_the_results": {"caution": ["Between the one k-point and the mesh, PBEsol differs by over a third in this shell's largest hyperfine coupling, so every method is rough there."]}}], "agreement_between_methods": {"about": "Each is against HSE06. The overlap is 1 − Σ|s − s′|/Σ(|s| + |s′|) over all atoms, and is 1 where their spins are the same. The counts and the mean are over the shells above that have a principal value of 5 MHz or more in HSE06, and the mean is of the changes' sizes, in the principal value whose axis lies nearest to that of HSE06's largest. DD-PBE0 has nearly HSE06's share of exact exchange in this host, so their agreement is little test.", "DD-PBE0": {"overlap_of_the_atoms'_spins": 1.0, "shells_with_the_same_sign_of_a": "7 of 7", "same_strongest_shell": true, "mean_change_in_the_largest_principal_value_percent": 0}, "r²SCAN": {"overlap_of_the_atoms'_spins": 0.98, "shells_with_the_same_sign_of_a": "7 of 7", "same_strongest_shell": true, "mean_change_in_the_largest_principal_value_percent": 3}, "PBEsol": {"overlap_of_the_atoms'_spins": 0.89, "shells_with_the_same_sign_of_a": "7 of 7", "same_strongest_shell": true, "mean_change_in_the_largest_principal_value_percent": 13}}, "host_crystal": {"space_group": "P6_3mc", "primitive_cell_Å": ["3.1071 0.0000 0.0000", "-1.5536 2.6908 0.0000", "0.0000 0.0000 4.9789"], "supercell_matrix": [[-4, 0, 0], [1, -2, 2], [2, 5, 0]], "nearest_image_Å": 12.4}, "run_times": ["a rough start in PBEsol or PBEsol+U, an HSE06 relaxation, and the couplings in HSE06 and then in the three other methods, and in PBEsol on a mesh, in VASP (160 atoms): 4,114 s on 16 vCPUs (AMD EPYC)."]}